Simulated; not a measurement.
{"material": "amorphous Hf₅₇Al₂₃Mg₂₀ oxide", "nominal_atomic_percent": {"Al": 8.57, "Hf": 21.23, "Mg": 7.45, "O": 62.76}, "how_its_cells_were_made": "The learned potential PET-MAD-S 1.6 cooled 6 melts of about 98 atoms (starting temperature 4000 to 4400 K) at 89 to 96 K/ps, with its pressure corrected to DFT's, to 45% of their starting temperature, and then to 300 K in a few ps. VASP, in r²SCAN+rVV10 without spin, then relaxed each glass's atoms and volume at 0 K. Springs kept the hot anions from pairing. So fast a quench leaves more disorder than a real glass has, and the composition may really crystallise or unmix.", "cell": "Number 3 of 6. One cell's values scatter about the glass's.", "atoms_in_the_cell": {"Al": 10, "Hf": 21, "Mg": 7, "O": 64}, "structure": {"method": "A learned potential's quench, last relaxed in r²SCAN+rVV10 by our DFT code.", "cubic_cell_side_angstrom": 10.61, "positions_angstrom": {"Al": [[0.35, 5.74, 1.98], [8.92, 3.61, 0.54], [3.33, 6.38, 8.18], [8.44, 0.18, 4.8], [5.49, 0.43, 9.71], [6.56, 5.7, 1.71], [9.71, 1.08, 2.59], [4.46, 3.98, 3.09], [3.61, 0.82, 7.29], [7.97, 8.46, 6.26]], "Hf": [[5.38, 6.46, 5.06], [4.15, 0.81, 1.78], [8.81, 0.21, 10.45], [7.03, 3.27, 4.81], [7.15, 1.58, 7.48], [5.28, 10.27, 4.76], [0.79, 4.18, 9.46], [3.79, 8.58, 10.32], [2.61, 8.39, 6.51], [1.58, 2.92, 1.63], [8.52, 4.63, 7.89], [1.53, 0.43, 10.14], [7.19, 7.78, 9.57], [2.68, 3.93, 6.46], [3.38, 5.55, 0.52], [9.73, 8.72, 1.78], [8.62, 6.27, 4.33], [10.17, 3.3, 5.1], [2.98, 8.64, 2.93], [0.41, 7.64, 9.56], [0.2, 0.02, 7.13]], "Mg": [[1.99, 5.74, 4.15], [1.94, 1.04, 4.68], [0.03, 6.64, 6.81], [6.94, 1.72, 2.1], [0.25, 8.71, 4.44], [5.69, 4.84, 7.97], [6.45, 8.83, 2.23]], "O": [[2.04, 0.54, 8.07], [8.5, 7.73, 2.95], [1.36, 4.11, 4.96], [2.17, 0.96, 1.41], [5.85, 0.33, 3.01], [10.29, 0.2, 9.07], [9.68, 10.18, 3.67], [3.02, 8.18, 8.46], [10.39, 0.06, 1.18], [9.12, 8.59, 10.22], [3.91, 4.98, 4.47], [4.89, 5.0, 1.7], [5.03, 8.29, 3.98], [7.3, 0.66, 9.26], [7.91, 9.94, 1.41], [0.01, 6.16, 3.64], [6.16, 4.61, 5.97], [2.02, 5.09, 2.21], [0.72, 2.29, 10.42], [1.17, 3.57, 7.68], [1.02, 8.75, 2.66], [6.57, 7.28, 0.93], [2.47, 7.6, 4.58], [4.46, 6.55, 9.7], [9.54, 7.86, 5.6], [6.28, 1.41, 5.63], [6.68, 5.83, 3.48], [3.11, 7.37, 1.32], [2.57, 3.81, 10.6], [3.38, 2.69, 2.65], [0.34, 2.24, 3.18], [7.21, 6.97, 5.71], [10.56, 7.01, 0.9], [5.13, 1.15, 8.11], [3.8, 4.65, 7.94], [3.67, 0.13, 10.15], [8.5, 2.89, 6.43], [4.4, 9.4, 1.57], [5.92, 3.05, 3.22], [8.7, 1.95, 1.16], [7.19, 9.55, 5.04], [8.33, 1.63, 3.8], [0.56, 8.5, 7.65], [4.01, 9.95, 6.37], [7.64, 4.6, 0.99], [1.85, 6.07, 9.64], [5.65, 1.42, 0.6], [4.42, 7.0, 6.72], [10.49, 4.28, 1.11], [9.35, 3.6, 9.41], [1.37, 9.83, 5.61], [6.89, 3.35, 8.3], [5.68, 9.19, 9.74], [1.61, 9.03, 10.43], [8.8, 0.17, 6.55], [8.67, 4.18, 3.98], [1.99, 6.27, 6.82], [10.1, 5.95, 8.66], [7.2, 5.98, 8.62], [9.56, 5.16, 6.15], [7.68, 8.66, 7.92], [3.36, 10.56, 3.71], [0.34, 1.58, 5.81], [3.22, 2.04, 6.04]]}}, "density": {"method": "The volume that VASP's r²SCAN+rVV10 gave after the learned potential's quench.", "known_error": "It was 4% from the measured density (root mean square) in 45 oxide glasses and dense films.", "g_per_cm3": 7.25}, "thermal_conductivity": {"method": "Calculated by the harmonic theory of Allen and Feldman, in r²SCAN+rVV10 without spin, by our plane-wave PAW DFT code. That relaxed the cell's atoms again at its volume, to 0.003 eV/Å, and found its force constants by perturbation theory, at 500 eV and Γ. They were interpolated to 4×4×4 wavevectors, with the long-ranged forces of the Born charges. A mode's diffusivity sums its couplings to the others by the heat flux, and we gave that sum's delta function a Gaussian's standard deviation of 1.2 meV, which is four spacings of the lower half of the modes. The modes have Bose–Einstein statistics, and the structure is frozen at every temperature. Anharmonicity, the long free paths of sound waves, any electrons' heat and a film's interfaces are left out.", "known_error": "It usually reads low, and it failed its check on films. For about 55 bulk oxide glasses at room temperature, it gave a median 0.8 of the measured value, and 0.65 to 1.1 for eight in ten. About a quarter of those were measured as diffusivities, which we multiplied by our own heat capacities. For 19 oxide and nitride films the median was 0.8 too, but that range was 0.5 to 1.6, and it predicted the changes between one laboratory's films no better than assuming none. In–Zn and In–Ga–Zn oxides read 0.45 to 0.75, and no oxide of Hf or Zr could be checked. Other temperatures are nearly unchecked, and the cold values can be much lower still, as Si₃N₄'s was at 100 K.", "at_300_k_w_per_m_k": 0.886, "along_x_y_and_z_at_300_k_w_per_m_k": [0.875, 0.931, 0.851], "by_temperature_w_per_m_k": {"100 K": 0.403, "150 K": 0.577, "200 K": 0.712, "250 K": 0.812, "300 K": 0.886, "400 K": 0.979, "500 K": 1.03, "600 K": 1.06}}, "dielectric_response": {"method": "Perturbation theory in r²SCAN+rVV10 by our DFT code, on a shifted 2×2×2 mesh, with the ions' part from the harmonic modes at Γ. One soft mode can dominate that part in a cell.", "known_error": "These weren't themselves checked against measurements. In 356 oxide cells both constants were a median 2% above those of a method in VASP, whose static constant erred by about 25% against measured oxides. That one was 1.6 to 1.8 times too high for five of nine films with much La or Zr, and only 0.4 to 0.6 of the four highest measured constants, those of Nb₂O₅, SrTa₂O₆, LaLuO₃ and a bismuth borate.", "electronic_dielectric_constant": 3.79, "static_dielectric_constant": 19.3, "mean_born_charges_e": {"Al": 2.9, "Hf": 4.81, "Mg": 2.17, "O": -2.27}}, "run_times": ["r²SCAN+rVV10 relaxation, perturbation theory with a field and Allen–Feldman sums in our DFT code (102 atoms): 671 s on 16 vCPUs (AMD EPYC)."]}